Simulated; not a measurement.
{"formula": "LaAu3Bi", "space_group": "Cmcm", "property": "plasma frequency and Fermi velocity", "method": {"name": "r²SCAN", "program": "The DFT code and BoltzTraP2 26.3.1", "known_error": "In our tests on 28 metals, its plasma frequencies missed the measured ones by 13% in the median and were mostly too high, most of all in the magnets Fe and FeSn, at 1.7 and 2.6 times the measured."}, "notes": ["BoltzTraP2 interpolated the bands from 2951 irreducible k-points. The sums over the Fermi surface are at 300 K, without spin–orbit coupling. The plasma frequency is Drude's, unscreened. All electrons are taken to have one mean free path λ, which isn't calculated. Correlations that make electrons heavier are left out."], "structure": {"cell": {"a": 3.819, "b": 27.69, "c": 4.612}, "sites": [["La", "4c", 0, 0.0773, 0.25], ["Au", "4c", 0, 0.3764, 0.25], ["Au", "4c", 0, 0.4742, 0.25], ["Au", "4c", 0, 0.6826, 0.25], ["Bi", "4c", 0, 0.7931, 0.25]], "relaxed_in": "r²SCAN", "starting_structure": "a calculated one from the Alexandria database"}, "values": {"plasma_frequency_eV": 4.56, "rms_fermi_velocity_1e5_m_per_s": 6.4, "resistivity_times_mean_free_path_1e-16_ohm_m2": 16.5, "lowest_plasma_frequency_eV": 2.62, "highest_plasma_frequency_eV": 5.29, "resistivity_times_mean_free_path_along_best_axis_1e-16_ohm_m2": 11.8, "resistivity_times_mean_free_path_along_worst_axis_1e-16_ohm_m2": 42.3}, "ground_state": {"method": "r²SCAN", "program": "dft", "energy_above_hull_meV_per_atom": 101, "magnetic_order": "none"}, "notes_on_the_results": {"notes": ["The plasma frequency is 5.29 eV along c, 5.25 along a and 2.62 along b, with a root mean square of 4.56. On their own k-mesh, these sums have 0.47 states per eV and atom at the Fermi level.", "The resistivity times λ is 11.8 × 10⁻¹⁶ Ω m² along c, 13.6 along a and 42.3 along b, with a harmonic mean of 16.5."]}, "run_times": {"this_property": ["r²SCAN single point with band energies, 12 runs (10 atoms, 200 k-points): from 8 s (bands at 85 k-points) to 89 s (bands at 984 k-points) on 16 vCPUs, summing to 5.6 min.", "BoltzTraP2, band interpolation and Boltzmann transport, 5 runs (10 atoms, 8 bands): from 5 s (85 irreducible k-points) to 56 s (2,951 irreducible k-points) on 4 vCPUs (AMD EPYC), summing to 85 s.", "Together these used 95 vCPU-minutes."]}}